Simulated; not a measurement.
{"formula": "Sn2TeSe6", "space_group": "C2/m", "property": "surface energy and band edges", "of": {"face": "(1 0 -1)", "terminations": ["half a plane of Se, with half a plane of Se at 1.25 Å, Sn at 1.88 Å, Se at 2.41 Å and Sn at 3.12 Å beneath it as cut", "Se, with half a plane of Se at 1.35 Å, Te at 1.97 Å, half a plane of Se at 2.60 Å and Sn at 3.23 Å beneath it as cut"]}, "method": {"name": "r²SCAN+rVV10 on a slab, with HSE06 for the band edges that are marked so", "program": "dft", "known_error": "In our tests on ten faces, ionisation energies were on average 0.4 eV off in HSE06 and 0.8 in r²SCAN, and up to 1.1 and 1.7 too low (MgO), and seven faces' affinities 0.3 and 0.4 eV off on average, and up to 0.9 and 1.2; the surface energy is untested."}, "notes": ["Layers, chains or molecules can stay where the learned potential left them, with forces under the limit, so the outer atoms' moves are unsure.", "The cut isn't flat, but goes round some atoms.", "The cut breaks 1.5 Sn–Se (2.72 Å) and 1.5 Te–Se (2.80 Å) bonds per nm², for the two new faces together.", "The slab's two sides differ, so its energy and stress are their means, and any pair of numbers is in the order of the terminations.", "The slab is bare and stoichiometric. A learned potential (PET-OMat) chose its cut and starting positions, from which r²SCAN+rVV10 relaxed it, with its middle held. A reconstruction may have been missed.", "The values leave out spin–orbit coupling."], "caution": "The crystal's structure or ground state is in some doubt; see the notes after the results.", "values": {"mean_surface_energy_J_per_m2": 0.3, "ionisation_energy_eV": [5.84, 5.73], "electron_affinity_eV": [5.53, 5.43], "ionisation_energy_hse06_eV": [5.97, 5.86], "electron_affinity_hse06_eV": [5.38, 5.27], "mean_tensile_surface_stress_averaged_over_directions_N_per_m": 0.2, "outer_atoms_move_out_from_slab_middle_A": [{"Se": -0.53}, {"Se": 0.06}]}, "structure": {"cell": {"a": 16.674, "b": 3.864, "c": 7.734, "beta": 103.06}, "sites": [["Sn", "4i", 0.3327, 0, 0.6649], ["Te", "2a", 0, 0, 0], ["Se", "4i", 0.1725, 0, 0.0898], ["Se", "4i", 0.166, 0, 0.5824], ["Se", "4i", 0.5002, 0, 0.7376]], "relaxed_in": "r²SCAN+rVV10", "starting_structure": "a calculated one from the Alexandria database", "slab": {"atoms": 45, "thickness_A": 18.8, "surface_cell": {"a": 3.86, "b": 16.72, "gamma": 90.0}}}, "ground_state": {"method": "r²SCAN+rVV10", "program": "dft", "energy_above_hull_meV_per_atom": 8, "magnetic_order": "none"}, "notes_on_the_results": {"notes": ["The remaining notes are on the crystal's structure and ground state.", "In r²SCAN+rVV10, a gap as narrow as this crystal's is often half the real one, or less."]}, "run_times": {"this_property": ["The learned potential PET-OMat, first guess at the structure, which DFT may not use (9 atoms): 8 s on 4 vCPUs (Intel Xeon).", "The learned potential PET-OMat, screening and relaxations of candidate slabs, 3 runs (at most 128 atoms): from 90 s (1 face) to 3.8 min (16 faces) on 16 vCPUs (AMD EPYC), summing to 7.3 min.", "r²SCAN+rVV10 relaxation in a fixed cell, 6 runs (cell with vacuum): from 11 s (18 atoms, 18 k-points, 5 steps) to 2.4 min (45 atoms, 12 k-points, 7 steps) on 16 vCPUs (AMD EPYC), summing to 6.5 min.", "r²SCAN+rVV10 single point, 9 runs (cell with vacuum): from 9 s (18 atoms, 24 k-points) to 72 s (45 atoms, 16 k-points) on 16 vCPUs (AMD EPYC), summing to 6.3 min.", "r²SCAN+rVV10 single point, 5 runs: from 23 s (18 atoms, 10 k-points, cell with vacuum) to 40 s (27 atoms, 5 k-points, cell with vacuum) on 4 vCPUs (AMD EPYC), summing to 2.4 min.", "r²SCAN+rVV10 single point with band energies, 3 runs (cell with vacuum): from 34 s (27 atoms, 24 k-points, bands at 24 k-points) to 3.0 min (45 atoms, 16 k-points, bands at 24 k-points) on 16 vCPUs (AMD EPYC), summing to 5.3 min.", "r²SCAN+rVV10 single point with band energies, 2 runs (9 atoms, bands at 1 k-point): 12 s (80 k-points) and 13 s (96 k-points) on 4 vCPUs (AMD EPYC).", "HSE06 single point with band energies (9 atoms, 80 k-points, bands at 6 k-points): 44 s on 16 vCPUs (AMD EPYC).", "HSE06 single point, 3 runs (cell with vacuum): from 50 s (18 atoms, 10 k-points) to 3.2 min (27 atoms, 10 k-points) on 16 vCPUs (AMD EPYC), summing to 5.5 min.", "Together these used 8.7 vCPU-hours.", "These runs were for 3 cuts of its faces together."]}}